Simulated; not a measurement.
{"formula": "Ca2Bi2O5", "space_group": "P2_1/c", "property": "electronic permittivity and Born charges", "method": {"name": "HSE06 perturbation theory, with the ions held, on the structure from r²SCAN", "program": "dft", "known_error": "In our tests of HSE06 on 19 crystals without moments, the electronic permittivity was typically 2% from the measured one, and at worst 35% too low."}, "notes": ["The indices and the reflectance, at normal incidence, hold well below the gap and above the vibrations, and the polarisability is by Clausius and Mossotti's relation. A single permittivity is a mean over directions, and the single index and the reflectance follow from the mean electronic permittivity. The principal indices are listed lowest first, and the birefringence is their spread.", "Tensors have x along a and y in the plane of a and b, and a Born tensor is that of the atom at its site's listed position, with a row for each direction of the field. An element's sites are numbered in the structure's order.", "The values leave out spin–orbit coupling.", "The remaining notes are on the crystal's structure and ground state.", "With spin–orbit coupling a gap in r²SCAN is usually too narrow, so it needn't be nearer the real one than the gap without."], "caution": "Some of these results are doubtful; see the notes after them.", "structure": {"cell": {"a": 7.034, "b": 6.665, "c": 6.243, "beta": 104.15}, "sites": [["Ca", "4e", 0.3892, 0.0811, 0.2093], ["Bi", "4e", 0.1235, 0.6187, 0.2297], ["O", "2a", 0, 0, 0], ["O", "4e", 0.3104, 0.6779, 0.9396], ["O", "4e", 0.3339, 0.1041, 0.8197]], "relaxed_in": "r²SCAN", "starting_structure": "a guess, made by putting other elements into another crystal's structure, and relaxing or resizing it with learned potentials"}, "values": {"electronic_permittivity": 4.66, "refractive_index": 2.16, "principal_refractive_indices": [2.03, 2.125, 2.31], "birefringence": 0.279, "reflectance_below_the_gap": 0.134, "electronic_polarisability_Å3_per_formula_unit": 18.6, "electronic_permittivity_tensor": [[4.24, 0, -0.35], [0, 4.52, 0], [-0.35, 0, 5.22]], "born_charges_e": [{"site": "Ca", "mean": 2.57, "tensor": [[2.87, 0.01, 0.05], [0.13, 2.47, 0.27], [0.1, -0.03, 2.38]]}, {"site": "Bi", "mean": 3.66, "tensor": [[3.07, 0.06, -0.81], [0.65, 3.63, -0.75], [-0.94, -0.46, 4.27]]}, {"site": "O1", "mean": -2.83, "tensor": [[-2.38, 0.98, 1.46], [0.92, -2.48, -0.49], [1.4, -0.73, -3.62]]}, {"site": "O2", "mean": -2.59, "tensor": [[-2.33, 0.22, 0.26], [0.31, -2.36, 0.83], [0.2, 0.71, -3.09]]}, {"site": "O3", "mean": -2.22, "tensor": [[-2.42, -0.67, -0.24], [-0.62, -2.5, -0.32], [-0.06, -0.01, -1.74]]}]}, "ground_state": {"method": "r²SCAN", "program": "dft", "energy_above_hull_meV_per_atom": 51, "magnetic_order": "none"}, "notes_on_the_results": {"notes": ["The structure's stability wasn't tested in HSE06. In r²SCAN a vibration at Γ is imaginary, at 42i cm⁻¹.", "The remaining notes are on the crystal's structure and ground state.", "Another structure of this formula, one from the Materials Project in space group P-1, lies 44 meV per atom below the crystal.", "Without spin–orbit coupling, a wide gap in r²SCAN of an oxide of Bi is typically within about 10% of the measured edge of absorption."]}, "run_times": {"this_property": ["HSE06 single point (18 atoms, 3×3×3 k-mesh): 17 s on 16 vCPUs (AMD EPYC).", "HSE06 DFPT permittivity and Born charges with their ground state (18 atoms, 3×3×3 k-mesh, further k-points of its own for the field's response): 86 s on 32 vCPUs (AMD EPYC).", "Together these used 50 vCPU-minutes."]}}